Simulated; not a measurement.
{"formula": "CaMg2S3", "space_group": "P-3m1", "property": "lattice thermal conductivity", "of": {"temperature_K": 300}, "method": {"name": "the phonons' Boltzmann equation with three-phonon, four-phonon and isotope scattering, and wave-like tunnelling between branches, on forces from r²SCAN", "program": "The DFT code, phono3py 4.13 and FourPhonon 1.3, with our own scripts for the force constants", "known_error": "In our test of r²SCAN near 300 K on 44 crystals that are bonded in three dimensions, it lay typically 13% above single crystals' measured values and 50% above polycrystals', and one in ten was off by a factor of 2."}, "notes": ["Ca and Mg are ordered here on sites with like surroundings, over which a real sample may mix them at random. The conductivity is the ordered model's. Scattering by disorder is left out, so the disordered alloy's may be several times lower, above all where it mixes unlike masses.", "The conductivity is a mean over directions, for the perfect lattice as it is at 0 K, whether or not that survives to this temperature.", "The force constants were fitted to the forces in 124 randomly displaced supercells, with Born charges found by perturbation theory with r²SCAN.", "The strongest bonds set the cubic forces' share, which says little of a loosely held atom.", "The carriers' medians are weighted by the heat that each mode carries, and that of the free path needn't be the product of the other two. These medians follow whichever modes still carry the heat, so more scattering can raise them.", "Branches are counted from the lowest at each wavevector.", "The phonons' mesh has 2,023 wavevectors, and a listed mode's share of the heat is that of all its equivalent wavevectors together. The modes nearest Γ also stand for the longer waves that the mesh misses, so their shares, and those of the lowest frequencies, depend on the mesh. The four-phonon rates are sampled at random, so the lifetime and share of a mode that is scattered mostly that way can be far off.", "Tunnelling between branches is in the conductivity, and is left out of the shares of the heat and of the medians.", "An element's sites are numbered in the order in which the structure lists them.", "Wavevectors q are in the reciprocal axes of the conventional cell.", "The remaining notes are on the crystal's structure and ground state.", "The gap in r²SCAN is typically 20 to 30% too narrow, by our tests."], "structure": {"cell": {"a": 3.796, "c": 9.31}, "sites": [["Ca", "1a", 0, 0, 0], ["Mg", "2d", "1/3", "2/3", 0.3408], ["S", "1b", 0, 0, 0.5], ["S", "2d", "1/3", "2/3", 0.815]], "relaxed_in": "r²SCAN", "starting_structure": "a calculated one from the Open Quantum Materials Database"}, "values": {"conductivity_W_per_m_K": 8.5, "conductivity_by_axis_W_per_m_K": {"a": 8.4, "b": 8.4, "c": 8.7}, "isotopically_pure_conductivity_W_per_m_K": 8.8, "conductivity_in_100_nm_grains_W_per_m_K": 6.6, "conductivity_by_axis_within_one_100_nm_grain_W_per_m_K": {"a": 6.7, "b": 6.7, "c": 6.2}, "frequency_below_which_heat_is_carried_in_100_nm_grains_cm-1": {"50%": 142, "90%": 255}, "percent_of_heat_by_the_lowest_three_branches_in_100_nm_grains": 50, "lattice_thermal_diffusivity_mm2_per_s": 4.3, "isochoric_heat_capacity_MJ_per_m3_K": 1.95, "heat_carriers": {"median_free_path_nm": 13, "median_speed_km_per_s": 3.3, "median_lifetime_ps": 4.2, "percent_of_heat_capacity_that_carries_half_the_heat": 4.4}, "frequency_below_which_heat_is_carried_cm-1": {"50%": 127, "90%": 237}, "percent_of_heat_by_frequency_cm-1": {"0 to 50": 18, "50 to 100": 19, "100 to 150": 27, "150 to 200": 17, "200 to 250": 10, "250 to 300": 5, "over 300": 3}, "percent_of_heat_by_branch": {"1": 20, "2": 19, "3": 20, "4": 6, "5": 7, "6": 4, "7 to 18": 24}, "modes_that_carry_the_most_heat": [{"branch": 1, "at": "q = (1/17, 0, 1/7)", "equivalent_wavevectors": 6, "frequency_cm-1": 33, "speed_km_per_s": 4.1, "lifetime_ps": 120, "percent_of_heat": 4.2}, {"branch": 3, "at": "q = (0, 0, 1/7)", "equivalent_wavevectors": 2, "frequency_cm-1": 37, "speed_km_per_s": 7.2, "lifetime_ps": 68, "percent_of_heat": 2.6}, {"branch": 2, "at": "q = (1/17, 0, 1/7)", "equivalent_wavevectors": 6, "frequency_cm-1": 33, "speed_km_per_s": 4.1, "lifetime_ps": 67, "percent_of_heat": 2.3}, {"branch": 3, "at": "q = (1/17, 0, 0)", "equivalent_wavevectors": 6, "frequency_cm-1": 42, "speed_km_per_s": 7.0, "lifetime_ps": 17, "percent_of_heat": 2.0}, {"branch": 3, "at": "q = (0, 1/17, 1/7)", "equivalent_wavevectors": 6, "frequency_cm-1": 56, "speed_km_per_s": 7.0, "lifetime_ps": 16, "percent_of_heat": 1.6}, {"branch": 2, "at": "q = (0, 1/17, 2/7)", "equivalent_wavevectors": 6, "frequency_cm-1": 50, "speed_km_per_s": 4.1, "lifetime_ps": 52, "percent_of_heat": 1.4}, {"branch": 2, "at": "q = (0, 1/17, 1/7)", "equivalent_wavevectors": 6, "frequency_cm-1": 33, "speed_km_per_s": 4.2, "lifetime_ps": 25, "percent_of_heat": 0.9}, {"branch": 1, "at": "q = (2/17, 1/17, 1/7)", "equivalent_wavevectors": 12, "frequency_cm-1": 68, "speed_km_per_s": 3.8, "lifetime_ps": 21, "percent_of_heat": 0.9}], "heat_capacity_weighted_anharmonic_linewidth_percent_of_frequency": 1.4, "cubic_forces_at_classical_thermal_displacements_percent_of_harmonic": 18, "four_phonon_percent_of_heat_carrying_phonons_scattering": 18, "tunnelling_percent_of_conductivity": 4}, "ground_state": {"method": "r²SCAN", "program": "dft", "energy_above_hull_meV_per_atom": 28, "magnetic_order": "none"}, "notes_on_the_results": {"notes": ["The conductivity would be 33% higher without four-phonon scattering, and 1% lower in the relaxation-time approximation.", "Our own correction for the longest sound waves, which phono3py's mesh samples poorly, gives 6% of the conductivity.", "The grains' walls are taken to scatter every phonon. The conductivity in grains includes 0.38 W/(m K) of tunnelling, which was calculated again with the walls' scattering added to the modes' widths. The values by axis within one grain include tunnelling.", "Tunnelling isn't calculated again for the mean values without four-phonon scattering and with one isotope of each element, but is held at 0.38 W/(m K).", "By the fitted force constants, the lowest optical mode at Γ is 130 cm⁻¹, moving the atoms mostly perpendicular to c, with 54% of its kinetic energy on S (43% on S1 and 10% on S2), 33% on Ca and 13% on Mg; and the lowest mode of the waves that double the cell, at A, is 70 cm⁻¹, moving the atoms mostly perpendicular to c, with 46% of its kinetic energy on S (46% on S2), 41% on Ca and 13% on Mg. A mode can be low because its atoms are heavy, so these shares needn't show which atom is held most loosely.", "A separate calculation of its harmonic spectrum, by frozen waves, found no imaginary mode at its own wavevectors."]}, "run_times": {"this_property": ["Drawing of randomly displaced supercells: 1 s on 4 vCPUs (AMD EPYC).", "r²SCAN single point, 118 runs: from 7 s (18 atoms, 18 k-points) to 21 s (18 atoms, 48 k-points) on 4 vCPUs (AMD EPYC), summing to 27 min.", "r²SCAN single point, 10 runs (30 atoms): from 8 s (20 k-points) to 13 s (36 k-points) on 16 vCPUs (AMD EPYC), summing to 96 s.", "r²SCAN DFPT permittivity and Born charges with their ground state (6 atoms, 72 k-points, further k-points of its own for the field's response): 20 s on 4 vCPUs (AMD EPYC).", "phono3py and FourPhonon, phonon Boltzmann transport with three-phonon scattering and randomly sampled four-phonon processes, after a fit of force constants to given forces (6 atoms, 2,023 three-phonon q-points): 3.3 min on 16 vCPUs (AMD EPYC).", "Together these used 3.2 vCPU-hours."]}}